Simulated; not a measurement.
{"formula": "Cr(BF4)F", "space_group": "C2/c", "property": "Bader charges", "method": {"name": "r²SCAN+U (U = 1 eV on Cr), with Bader's analysis of the density", "program": "our DFT code", "known_error": "In our tests on over 100 crystals, our DFT code's and VASP's mean charges of an element differed by 0.01 e in the median, and by about 0.3 e at most, in perchlorates, where our DFT code's match a calculation with all the electrons."}, "notes": ["Sites are numbered by element in the order of the structure's list, and are given only where an element's atoms differ by 0.05 e or more.", "A Bader charge is not an oxidation state: in a salt it's usually smaller, and in an alloy it also counts how the atoms share the space.", "Our own script averages the atoms' charges, and gives any maximum of the density on a bond between two like atoms of a non-metal or metalloid to those atoms.", "The remaining notes are on the crystal's structure and ground state.", "In our tests on five chlorides and bromides, the gap in r²SCAN with a U was up to 1.5 eV too narrow. We have tested no fluoride, whose gap may be several eV too narrow.", "r²SCAN+U can choose the wrong magnetic order, or give one to a crystal that really has none."], "caution": "The crystal's structure or ground state is in some doubt; see the notes after the results.", "structure": {"cell": {"a": 7.384, "b": 8.145, "c": 7.166, "beta": 117.02}, "sites": [["Cr", "4a", 0, 0, 0], ["B", "4e", 0, 0.3331, 0.25], ["F", "4e", 0, 0.9099, 0.25], ["F", "8f", 0.0798, 0.23, 0.1448], ["F", "8f", 0.1552, 0.4279, 0.3953]], "relaxed_in": "r²SCAN+U (U = 1 eV on Cr)", "starting_structure": "a calculated one from the Alexandria database"}, "values": {"mean_charges_e": {"Cr": 1.64, "B": 2.52, "F": -0.83}, "charges_of_unlike_sites_e": {"F1": -0.76, "F2": -0.84, "F3": -0.86}, "mean_basin_volumes_Å3": {"Cr": 10.9, "B": 1.0, "F": 15.7}}, "ground_state": {"method": "r²SCAN+U", "program": "our DFT code", "energy_above_hull_meV_per_atom": 0, "magnetic_order": "ferromagnetic", "kind_of_order_is_decided_in_this_method": false}, "notes_on_the_results": {"notes": ["The basins leave out 6% of the cell, where the density is under 0.001 electrons per bohr³.", "The remaining notes are on the crystal's structure and ground state.", "The lowest calculated mixture of competing phases rests on the fitted energy of Cr, with which that metal's compounds are usually off by 0.1 eV for each of its atoms, and seldom by over 0.3. Alloys and other metal-rich compounds of Cr are left out in r²SCAN+U, and one of them might lower the mixture.", "The magnetic order is undecided, since the lowest states are too close to rank with confidence.", "The gap depends on the order: in r²SCAN+U and on the same k-points, another state, with opposed spins and no net moment, has a gap that is 0.07 eV wider."]}, "run_times": {"this_property": ["Our DFT code, r²SCAN+U single point with Bader charges (14 atoms, 288 k-points, spin-polarised): 34 s on 16 vCPUs (AMD EPYC)."]}}